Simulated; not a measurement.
{"formula": "Bi3SeBr7", "space_group": "P3m1", "property": "band gap", "method": {"name": "HSE06, without phonons or spin–orbit coupling, but for the values that name the coupling", "program": "dft", "known_error": "In our tests on 56 compounds of Tl, Pb or Bi, HSE06 without spin–orbit coupling missed the measured gap by 0.5 eV on average, and was usually too wide."}, "notes": ["The change that spin–orbit coupling makes to the gap is from HSE06 made self-consistent with it.", "In our tests on 16 gaps under 4 eV, HSE06 with the coupling was 0.2 eV narrower than measured on average, and it can be 1 eV narrower in an ionic crystal."], "structure": {"cell": {"a": 8.219, "c": 6.372}, "sites": [["Bi", "3d", 0.1618, 0.8382, 0], ["Se", "1a", 0, 0, 0.2548], ["Br", "1b", "1/3", "2/3", 0.7138], ["Br", "3d", 0.5015, 0.4985, 0.249], ["Br", "3d", 0.8341, 0.1659, 0.7344]], "relaxed_in": "r²SCAN+rVV10", "starting_structure": "a calculated one, made by putting other elements into a structure from the Materials Project or the Crystallography Open Database and relaxing it with the learned potential PET-OMat"}, "values": {"band_gap_eV": 2.89, "gap_type": "indirect", "valence_top_at": "H", "conduction_bottom_at": "A", "least_direct_gap_eV": 3.08, "least_direct_gap_at": "A", "band_gap_with_spin_orbit_eV": 2.1, "least_direct_gap_with_spin_orbit_eV": 2.24}, "ground_state": {"method": "r²SCAN+rVV10", "program": "dft", "energy_above_hull_meV_per_atom": 6, "band_gap_eV": 2.48, "band_gap_with_spin_orbit_eV": 1.74, "magnetic_order": "none"}, "run_times": {"this_property": ["HSE06 single point with band energies, 2 runs (11 atoms, bands at 3 k-points): 18 s (12 k-points) and 29 s (36 k-points) on 16 vCPUs (AMD EPYC).", "HSE06+SOC single point with band energies (11 atoms, 12 k-points, bands at 3 k-points): 2.0 min on 16 vCPUs (AMD EPYC).", "Together these used 45 vCPU-minutes."]}}